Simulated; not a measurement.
{"material": "amorphous Zn₆₆W₁₈Mg₉Ga₇ oxide", "nominal_atomic_percent": {"Ga": 2.92, "Mg": 3.76, "O": 58.25, "W": 7.52, "Zn": 27.56}, "how_its_cells_were_made": "The learned potential PET-MAD-S 1.6 cooled 6 melts of about 100 atoms (starting temperature 2200 to 2600 K) at 49 to 57 K/ps, with its pressure corrected to DFT's, to 45% of their starting temperature, and then to 300 K in a few ps. VASP, in r²SCAN+rVV10 without spin, then relaxed each glass's atoms and volume at 0 K. Springs kept the hot anions from pairing. So fast a quench leaves more disorder than a real glass has, and the composition may really crystallise or unmix.", "cell": "Number 1 of 6. One cell's values scatter about the glass's.", "atoms_in_the_cell": {"Ga": 2, "Mg": 4, "O": 59, "W": 8, "Zn": 28}, "structure": {"method": "A learned potential's quench, last relaxed in r²SCAN+rVV10 by our DFT code.", "cubic_cell_side_angstrom": 10.725, "positions_angstrom": {"Ga": [[9.79, 5.08, 9.96], [1.04, 2.51, 1.82]], "Mg": [[7.35, 6.7, 10.28], [1.97, 5.29, 7.32], [6.61, 0.08, 4.62], [9.47, 2.38, 7.85]], "O": [[4.79, 10.61, 3.96], [10.59, 8.35, 9.67], [8.32, 1.11, 6.83], [3.51, 10.29, 1.41], [3.11, 0.97, 6.66], [4.48, 2.58, 2.89], [1.5, 7.57, 1.03], [3.59, 5.84, 0.35], [9.99, 4.14, 3.85], [7.28, 9.02, 5.86], [3.17, 7.94, 9.34], [9.28, 9.28, 7.59], [10.02, 3.27, 9.56], [5.96, 0.13, 6.64], [1.87, 4.11, 2.36], [1.47, 0.94, 2.69], [0.88, 5.36, 9.25], [4.85, 3.44, 0.21], [1.57, 6.43, 3.91], [5.02, 7.63, 3.66], [10.72, 9.5, 2.09], [6.1, 6.6, 1.19], [1.28, 9.87, 7.64], [10.28, 8.81, 4.62], [10.12, 0.81, 4.38], [9.92, 2.64, 1.74], [7.19, 2.33, 0.84], [10.21, 5.73, 1.01], [7.14, 10.21, 9.01], [3.74, 5.7, 8.2], [2.3, 2.61, 4.76], [5.95, 5.34, 9.49], [5.24, 3.02, 6.31], [1.99, 9.88, 4.47], [1.33, 10.5, 10.28], [3.84, 8.34, 6.06], [3.32, 5.1, 5.63], [8.45, 3.83, 6.86], [7.15, 4.52, 2.76], [9.41, 6.56, 6.04], [7.8, 9.85, 3.26], [7.59, 7.01, 3.55], [4.62, 5.17, 3.22], [6.29, 6.15, 6.35], [1.18, 7.11, 7.1], [7.97, 4.71, 0.08], [0.34, 1.58, 6.91], [2.49, 3.25, 8.01], [2.06, 2.43, 0.28], [0.81, 4.11, 6.25], [6.07, 9.74, 1.05], [8.37, 8.03, 0.81], [4.4, 0.54, 9.26], [8.72, 0.14, 0.74], [7.37, 1.91, 4.19], [5.74, 7.87, 9.6], [9.77, 0.74, 9.11], [8.8, 6.3, 8.89], [6.69, 2.67, 8.83]], "W": [[6.52, 3.54, 10.34], [7.79, 9.62, 1.5], [0.39, 10.22, 3.75], [6.18, 6.12, 2.87], [0.17, 10.05, 8.99], [1.88, 2.33, 6.54], [7.67, 10.25, 7.34], [4.43, 6.51, 9.66]], "Zn": [[3.73, 4.05, 1.68], [1.85, 9.45, 1.2], [5.68, 7.86, 5.8], [4.92, 4.91, 6.78], [3.7, 10.21, 5.52], [9.72, 4.65, 5.66], [8.56, 7.91, 4.91], [3.13, 0.91, 10.56], [2.61, 8.38, 7.5], [1.55, 6.99, 9.93], [9.19, 1.93, 0.08], [7.12, 2.75, 5.97], [10.27, 7.76, 0.98], [9.22, 2.33, 3.66], [1.36, 4.43, 4.32], [4.68, 9.23, 2.57], [0.55, 7.25, 5.29], [3.44, 0.95, 2.94], [10.04, 7.38, 7.78], [4.14, 3.52, 4.61], [6.39, 2.63, 2.67], [3.42, 6.74, 4.56], [7.83, 5.66, 7.3], [9.09, 4.57, 2.13], [5.36, 9.77, 9.79], [1.3, 5.94, 2.01], [1.36, 3.49, 9.62], [4.9, 1.5, 7.66]]}}, "density": {"method": "The volume that VASP's r²SCAN+rVV10 gave after the learned potential's quench.", "known_error": "It was 4% from the measured density (root mean square) in 45 oxide glasses and dense films.", "g_per_cm3": 6.03}, "thermal_conductivity": {"method": "Calculated by the harmonic theory of Allen and Feldman, in r²SCAN+rVV10 without spin, by our plane-wave PAW DFT code. That relaxed the cell's atoms again at its volume, to 0.003 eV/Å, and found its force constants by perturbation theory, at 500 eV and Γ. They were interpolated to 4×4×4 wavevectors, with the long-ranged forces of the Born charges. A mode's diffusivity sums its couplings to the others by the heat flux, and we gave that sum's delta function a Gaussian's standard deviation of 0.98 meV, which is four spacings of the lower half of the modes. The modes have Bose–Einstein statistics, and the structure is frozen at every temperature. Anharmonicity, the long free paths of sound waves, any electrons' heat and a film's interfaces are left out.", "known_error": "It usually reads low, and it failed its check on films. For about 55 bulk oxide glasses at room temperature, it gave a median 0.8 of the measured value, and 0.65 to 1.1 for eight in ten. About a quarter of those were measured as diffusivities, which we multiplied by our own heat capacities. For 19 oxide and nitride films the median was 0.8 too, but that range was 0.5 to 1.6, and it predicted the changes between one laboratory's films no better than assuming none. In–Zn and In–Ga–Zn oxides read 0.45 to 0.75, and no oxide of Hf or Zr could be checked. Other temperatures are nearly unchecked, and the cold values can be much lower still, as Si₃N₄'s was at 100 K.", "at_300_k_w_per_m_k": 0.703, "along_x_y_and_z_at_300_k_w_per_m_k": [0.732, 0.69, 0.687], "by_temperature_w_per_m_k": {"100 K": 0.411, "150 K": 0.532, "200 K": 0.612, "250 K": 0.666, "300 K": 0.703, "400 K": 0.748, "500 K": 0.773, "600 K": 0.788}}, "dielectric_response": {"method": "Perturbation theory in r²SCAN+rVV10 by our DFT code, on a shifted 2×2×2 mesh, with the ions' part from the harmonic modes at Γ. One soft mode can dominate that part in a cell.", "known_error": "These weren't themselves checked against measurements. In 356 oxide cells both constants were a median 2% above those of a method in VASP, whose static constant erred by about 25% against measured oxides. That one was 1.6 to 1.8 times too high for five of nine films with much La or Zr, and only 0.4 to 0.6 of the four highest measured constants, those of Nb₂O₅, SrTa₂O₆, LaLuO₃ and a bismuth borate.", "electronic_dielectric_constant": 4.0, "static_dielectric_constant": 14.6, "mean_born_charges_e": {"Ga": 3.01, "Mg": 2.21, "O": -2.0, "W": 5.13, "Zn": 2.21}}, "run_times": ["r²SCAN+rVV10 relaxation, perturbation theory with a field and Allen–Feldman sums in our DFT code (101 atoms): 598 s on 16 vCPUs (AMD EPYC)."]}